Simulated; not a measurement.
{"step": "Cu(P(CH3)3)(acac)* → Cu(acac)* + P(CH3)3*", "abbreviations": {"acac": "acetylacetonate, C5H7O2"}, "face": "η₂-CuAl(001)", "about": "Part of a network of reactions for the thermal atomic layer deposition of CuAl on itself. The slab was cut from the crystal at rev-vdW-DF2's lattice (a = 12.064, b = 4.085, c = 6.914 Å), and is 11.3 Å thick, with its lowest 70% of atoms held and Al and Cu outermost. That cell is monoclinic, with β = 124.9°. In rev-vdW-DF2 it had the lowest surface energy of 43 endings of 6 low-index faces that aren't polar, each in its smallest cell, at chemical potentials midway between those of the film's equilibria with its two neighbouring solids. In rev-vdW-DF2's tests of this slab with Cl, CO and an adatom, a finer k-mesh than the energies' moved an energy of adsorption by up to 0.02 eV (1.6%), a wider cell (where the site was the same) by 0.01 eV (1.1%), and more held layers by 0.05 eV (3.6%), where the percentages are of those energies' mean size. The film is taken to be this form of the crystal, though it may grow in another, or be amorphous.", "method": "Plane-wave PAW DFT in our DFT code. rev-vdW-DF2 made the structures and vibrations, from starts that learned potentials proposed, and r²SCAN+rVV10, optB88-vdW and RPBE are single points on those structures. optB88-vdW is close kin to rev-vdW-DF2, so their agreement shows little, and RPBE has no dispersion, so it binds large fragments too weakly. A star marks what is adsorbed. Each fragment is alone in its cell on a clean face, where a film that grows is crowded and rough. Energies are electronic, with no zero-point energy unless they say so. The slab is Al72Cu66, with its lowest 96 atoms held, in a cell of 1.48 nm² by 30 Å, with a dipole correction. Its k-mesh is 2×2 shifted for structures and 3×3 shifted for energies, which are extrapolated from a Gaussian smearing of 0.2 eV. Each energy had a search for lower electronic states. rev-vdW-DF2's also tested for a magnet, and the other methods have spin only where it found one. Wavenumbers are with the slab held still, so by the reduced mass the stretch of a bond to one of its atoms is too low, by up to about half where that atom is much the lighter. Reactants and products are each at their lowest found, and apart, from runs that aren't among those timed here. For a metal complex that any cycle doses, a whole silane, H2, O2, O3 and N2O, that is only among the forms in which it lands from the gas. Free molecules and solids were relaxed in rev-vdW-DF2 too, in cells and meshes of their own, and each method has one cutoff for them and the slab. Atoms count as bonded within 1.22 times the sum of their covalent radii plus 0.1 Å, and hollows of different stacking aren't told apart.", "search": "The learned potential PET-MAD began 18 scans and 40 guesses with the bonds half made, and refined the lowest, which it also tried at 24 other places. Another learned potential climbed from 32 copies of the lowest tops. DFT tried 2 of the lowest paths, and a lower one may exist. Moves between sites and conformers are taken to be faster than the step. One calculator jumped between all these structures, which is the likely cause of any warning on its trajectory's energy.", "known_errors": ["Against 15 barriers of small molecules on Ru, Rh, Ir and NiAl, derived from measurements (three are those of functionals that match molecular beams, one of them RPBE), the mean absolute error was 0.41 eV (46% of the mean size) in rev-vdW-DF2, 0.50 (55%) in r²SCAN+rVV10, 0.35 (39%) in optB88-vdW and 0.16 (18%) in RPBE. On average rev-vdW-DF2 put the 7 from the gas 0.56 eV (77%) too low, the 5 splittings on the surface 0.29 eV (31%) too low and the 3 recombinations 0.28 eV (22%) too high. In rev-vdW-DF2, 29 differences between them of over 0.2 eV (0.87 on average) were 58% off, and 86% had the right sign. So rev-vdW-DF2 missed our pass mark (0.2 eV and 25%, with differences under 50% off and 85% right in sign). RPBE met it. Trends between faces are barely tested. No measured case had a halogen, a precursor or a large ligand, or was on Mo or a silicide.", "In all 26 whole reactions that were checked against tabulated enthalpies (of metal halides, carbonyls and RuO₄), all four methods put the way from the gaseous precursor to the film too far uphill, by a mean 1.6 to 1.9 eV a molecule (47% to 57% of the mean size). Their spread doesn't show this error, and how it's shared among the steps is unknown.", "A random 162 steps were searched again on PET-MAD alone, about three times as hard and from another seed. In rev-vdW-DF2 its top was over 0.1 eV lower (about 14% of a typical barrier) in 24, and that much higher in 11. Only 10 of the lower ones were converged saddles that lead to the products, and those were at most 0.5 eV lower.", "As a test of the program alone, VASP made r²SCAN+rVV10 single points on the same structures for 1099 steps of smaller fragments without spin. Its barriers differed from our DFT code's by a mean 0.004 eV (0.6% of their mean size), and by at most 0.03."], "outcome": "The top is a saddle that was converged on DFT's forces, with a negative curvature along its mode. DFT relaxations from its two sides gave the structures before and after it. Those could stop at 0.05 eV/Å, so either may be a shelf and no true minimum. The Cu–P distance is already 3.03 Å in the minimum before this saddle, which is past what counts as a bond. DFT also followed that first stretch, and its top lies 0.32 eV lower in rev-vdW-DF2.", "top_above_the_reactants_eV": {"rev-vdW-DF2": 0.76, "r²SCAN+rVV10": 0.8, "optB88-vdW": 0.76, "RPBE": 0.85, "range": "0.09 eV, 11% of their mean size (0.04 eV without RPBE)"}, "top_above_the_free_molecule_eV": {"rev-vdW-DF2": -2.5, "r²SCAN+rVV10": -2.8, "optB88-vdW": -2.73, "RPBE": -0.48, "range": "2.32 eV, 109% of their mean size (0.30 eV without RPBE)", "signs": "agree"}, "reaction_energy_eV": {"rev-vdW-DF2": -0.35, "r²SCAN+rVV10": -0.25, "optB88-vdW": -0.4, "RPBE": -0.18, "range": "0.22 eV, 75% of their mean size (0.15 eV without RPBE)", "signs": "agree"}, "rates": {"about": "By transition-state theory, at kT/h over the highest in free energy of the top and the two sides, with no tunnelling, diffusion or count of equivalent paths. Where two fragments meet, a constant is per site, and is to be multiplied by both coverages. The adsorbate's atoms vibrate harmonically on a rigid slab, with imaginary modes and those under 50 cm⁻¹ raised to that, which understates the entropy of what is loosely bound.", "°C": [200, 300, 400], "forward": {"rev-vdW-DF2_zero_point_change_to_the_top_eV": -0.03, "rev-vdW-DF2_prefactor_over_the_top_at_300_°C_per_s": "2.4e+12", "log10_rate_constant_per_s": {"rev-vdW-DF2": [4.5, 5.9, 6.9], "r²SCAN+rVV10": [4.2, 5.6, 6.6], "optB88-vdW": [4.6, 6.0, 6.9], "RPBE": [3.6, 5.1, 6.2], "range": [1.0, 0.9, 0.7], "range_without_RPBE": [0.4, 0.4, 0.3]}}, "backward": {"rev-vdW-DF2_zero_point_change_to_the_top_eV": -0.04, "rev-vdW-DF2_prefactor_over_the_top_at_300_°C_per_s": "6.8e+13", "log10_rate_constant_per_s": {"rev-vdW-DF2": [2.3, 4.4, 5.8], "r²SCAN+rVV10": [3.0, 5.0, 6.3], "optB88-vdW": [1.9, 4.1, 5.6], "RPBE": [3.3, 5.2, 6.5], "range": [1.4, 1.1, 0.9], "range_without_RPBE": [1.1, 0.9, 0.7]}}, "from_the_gas": {"about": "Of an ideal gas that is trapped at every collision, and then either leaves or takes this step, on 15 sites a nm².", "collisions_per_site_and_s_at_10_Pa": [5200.0, 4700.0, 4400.0], "log10_chance_per_collision": {"rev-vdW-DF2": [0.0, 0.0, 0.0], "r²SCAN+rVV10": [0.0, 0.0, 0.0], "optB88-vdW": [0.0, 0.0, 0.0], "RPBE": [-1.5, -2.3, -2.8], "range": [1.5, 2.3, 2.8], "range_without_RPBE": [0.0, 0.0, 0.0]}}}, "in_rev-vdW-DF2": {"apart": {"Cu(P(CH3)3)(acac)*": "Cu to 2 Al and 2 Cu; O to 1 Al (×2)", "Cu(acac)*": "Cu to 3 Al and 2 Cu; C to 1 Al; O to 1 Al (×2)", "P(CH3)3*": "P to 1 Al"}, "along_the_path": {"before": {"eV_against_the_top_on_the_structures_mesh": -0.32, "parting_Cu1–P20_Å": 3.03, "bonded": "Cu to 3 Al and 2 Cu; O to 1 Al (×2); P to 1 Al"}, "top": {"eV_against_the_top_on_the_structures_mesh": 0.0, "parting_Cu1–P20_Å": 3.6, "bonded": "Cu to 3 Al and 2 Cu; O to 1 Al (×2); P to 1 Al"}, "after": {"eV_against_the_top_on_the_structures_mesh": -0.53, "parting_Cu1–P20_Å": 4.62, "bonded": "Cu to 3 Al and 2 Cu; O to 1 Al (×2); P to 1 Cu"}}, "at_the_top": {"bonds_to_the_slab_Å": {"Cu1–Al(s)": [2.38, 2.63, 2.82], "Cu1–Cu(s)": [2.44, 2.56], "O7–Al(s)": [1.89], "O15–Al(s)": [1.85], "P20–Al(s)": [2.83]}, "own_bonds_Å": {"C2–C6": 1.49, "Cu1–O7": 2.09, "C6–O7": 1.34, "C6–C8": 1.39, "C8–C10": 1.4, "C10–C11": 1.49, "Cu1–O15": 2.15, "C10–O15": 1.32, "C16–P20": 1.85, "P20–C21": 1.84, "P20–C25": 1.84}, "bader_charge_e": -1.44, "bader_charges_e": {"Cu1": -0.11, "C2": 0.02, "C6": 0.6, "O7": -1.33, "C8": -0.03, "C10": 0.63, "C11": 0.01, "O15": -1.35, "C16": -0.49, "P20": 1.32, "C21": -0.52, "C25": -0.5}, "work_function_eV": {"clean": 4.1, "with_it": 3.09}, "d_band_centre_of_the_bonded_atoms_when_clean_eV": -3.58, "moment_of_the_cell_μB": 0.36, "largest_move_of_a_slab_atom_Å": 0.32, "wavenumbers_cm-1": "63i 45 52 54 57 82 83 93 108 115 124 130 135 152 166 169 173 199 208 218 228 232 235 264 298 319 381 418 462 480 578 615 620 679 699 768 802 806 813 896 917 920 924 929 985 994 998 1005 1146 1238 1254 1255 1277 1302 1338 1345 1350 1385 1394 1397 1400 1402 1404 1406 1418 1418 1443 1511 2862 2897 2921 2925 2925 2935 2944 2994 2999 3008 3016 3017 3024 3032 3036 3094", "structure_Å": "Cu1 0.00 0.00 1.33; C2 -3.32 -1.12 3.78; H3 -3.47 -1.81 4.62; H4 -3.28 -0.09 4.15; H5 -4.19 -1.17 3.10; C6 -2.08 -1.44 3.01; O7 -1.88 -0.66 1.94; C8 -1.21 -2.47 3.37; H9 -1.52 -3.08 4.22; C10 0.03 -2.77 2.80; C11 0.86 -3.93 3.25; H12 1.82 -3.57 3.65; H13 0.35 -4.53 4.01; H14 1.11 -4.57 2.38; O15 0.57 -2.01 1.87; C16 0.31 5.03 3.35; H17 0.10 5.00 4.43; H18 1.35 5.31 3.18; H19 -0.33 5.79 2.88; P20 -0.02 3.38 2.58; C21 -1.74 3.07 3.16; H22 -2.42 3.74 2.63; H23 -1.83 3.25 4.25; H24 -2.02 2.03 2.93; C25 0.99 2.31 3.70; H26 0.84 2.60 4.76; H27 2.05 2.42 3.44; H28 0.71 1.26 3.56; Cu(s) -0.12 -0.25 -1.22; Al(s) -2.37 -0.95 0.14; Cu(s) 1.98 0.49 -0.01; Al(s) -0.04 2.03 0.10; Al(s) 1.27 -1.98 0.16"}}, "notes": ["Whatever has over nine atoms other than H is in a wider cell than the rest. Each energy is taken against its own cell's clean slab."], "run_times": ["a search for a fragment's poses with the learned potential PET-MAD (166 atoms): 3,077 s on 16 vCPUs (AMD EPYC).", "a search for a step's saddles with the learned potential PET-MAD (166 atoms): 1,677 s on 16 vCPUs (AMD EPYC).", "rev-vdW-DF2 search for a saddle and its ends in our DFT code, with the learned potential PET-MAD choosing the steps, 3 runs (166 atoms): 297 to 6,818 s each on 16 vCPUs (AMD EPYC, Intel Xeon).", "rev-vdW-DF2 relaxation of a slab in our DFT code (138 atoms): 83 s on 16 vCPUs (AMD EPYC).", "rev-vdW-DF2 single point on a slab in our DFT code, with a search for lower electronic states, 3 runs (138 to 166 atoms): 58 to 1,458 s each on 16 vCPUs (AMD EPYC, Intel Xeon).", "r²SCAN+rVV10 single point on a slab in our DFT code, with a search for lower electronic states (138 atoms): 311 s on 16 vCPUs (AMD EPYC).", "optB88-vdW single point on a slab in our DFT code, with a search for lower electronic states (138 atoms): 238 s on 16 vCPUs (Intel Xeon).", "RPBE single point on a slab in our DFT code, with a search for lower electronic states (138 atoms): 166 s on 16 vCPUs (Intel Xeon).", "searches for saddles and their ends with a learned potential, and not DFT (166 atoms): 22 s on one shared H100.", "r²SCAN+rVV10 single point on a slab in our DFT code, with a search for lower electronic states (166 atoms): 1,009 s on 32 vCPUs (Intel Xeon).", "optB88-vdW single point on a slab in our DFT code, with a search for lower electronic states (166 atoms): 379 s on 32 vCPUs (AMD EPYC).", "RPBE single point on a slab in our DFT code, with a search for lower electronic states (166 atoms): 299 s on 32 vCPUs (AMD EPYC).", "rev-vdW-DF2 force constants of an adsorbate by finite differences in our DFT code, 5 runs (166 atoms): 1,406 to 4,672 s each on 16 vCPUs (AMD EPYC, Intel Xeon)."]}